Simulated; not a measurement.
{"series": "Al(CH3CH(CH2)CH3)(MeCp)* (CH3CH(CH2)CH3 is isobutyl, C4H9) (MeCp is methylcyclopentadienyl, C6H7), on the clean faces of conductors", "what_changes": "the face", "about": "These values are gathered from the members' own records, and the series may have further members that aren't given here. A pair of members is compared in the methods that have both. The methods disagree on it if two put it in opposite orders, each by more than any stated margin, and it's otherwise too close to tell if one is within that margin. Signs are counted likewise. A percentage is null where the mean size is within the margin. Agreement between methods doesn't show that they're right.", "quantities": [{"quantity": "the energy of Al(solid) + 10 CH4(g) → Al(CH3CH(CH2)CH3)(MeCp)* + 12 H2(g), in eV", "methods_and_checks": ["Plane-wave PAW DFT. rev-vdW-DF2 made the structures and vibrations, from starts that learned potentials proposed, and r²SCAN+rVV10, optB88-vdW and RPBE are single points on those structures. optB88-vdW is close kin to rev-vdW-DF2, so their agreement shows little, and RPBE has no dispersion, so it binds large fragments too weakly. A star marks what is adsorbed. Each fragment is alone in its cell on a clean face, where a film that grows is crowded and rough. Energies are electronic, with no zero-point energy unless they say so. Against 9 binding energies of H, O and small molecules on Ru, Rh and Ir, derived from measurements, the mean absolute error was 0.33 eV (29% of the mean size) in rev-vdW-DF2, 0.49 (43%) in r²SCAN+rVV10, 0.33 (29%) in optB88-vdW and 0.29 (25%) in RPBE. In rev-vdW-DF2, all of them were too strong. RPBE's error is mostly that of NH₃ and two alkanes, which it binds too weakly or not at all. In rev-vdW-DF2, 7 differences between them of over 0.2 eV (0.61 on average) were 25% off, and 100% had the right sign. So rev-vdW-DF2 missed our pass mark (0.2 eV and 25%, with differences under 50% off and 85% right in sign). Trends between faces are barely tested. No measured case had a halogen, a precursor or a large ligand, or was on Mo or a compound. In all 26 whole reactions that were checked against tabulated enthalpies (of metal halides, carbonyls and RuO₄), all four methods put the way from the gaseous precursor to the film too far uphill, by a mean 1.6 to 1.9 eV a molecule (47% to 57% of the mean size). Their spread doesn't show this error, and how it's shared among the steps is unknown."], "members": [{"member": "Al₃Sc(111)", "note": "In DFT 1 of its 4 starts didn't stay whole, and the lowest of those became Al(CH3CH(CH2)CH3)* + (MeCp)*, so this minimum may be a high and short-lived one, whose energy is no guide to how strongly the face binds it.", "rev-vdW-DF2": 7.56, "r²SCAN+rVV10": 8.71, "optB88-vdW": 7.32, "RPBE": 10.43}, {"member": "D0₂₃-ZrAl₃(110)", "note": "In DFT 1 of its 4 starts didn't stay whole, and the lowest of those became Al(CH3CH(CH2)CH3)* + (MeCp)*, so this minimum may be a high and short-lived one, whose energy is no guide to how strongly the face binds it.", "rev-vdW-DF2": 7.5, "r²SCAN+rVV10": 8.62, "optB88-vdW": 7.33, "RPBE": 10.22}], "agreement": {"margin": 0.05, "all methods but RPBE": {"on_each_member's_sign": {"agree": 2, "disagree": 0}, "on_each_pair's_order": {"agree": 0, "disagree": 0, "too_close_to_tell": 1}}, "all methods": {"on_each_member's_sign": {"agree": 2, "disagree": 0}, "on_each_pair's_order": {"agree": 0, "disagree": 0, "too_close_to_tell": 1}}, "r²SCAN+rVV10 against rev-vdW-DF2": {"on_each_member's_sign": {"agree": 2, "disagree": 0}, "on_each_pair's_order": {"agree": 1, "disagree": 0}, "mean_difference": 1.14, "mean_absolute_difference_as_percent_of_the_mean_size": 15.1, "mean_absolute_difference_in_changes_between_members_as_percent_of_their_mean_size": 50.0}, "optB88-vdW against rev-vdW-DF2": {"on_each_member's_sign": {"agree": 2, "disagree": 0}, "on_each_pair's_order": {"agree": 0, "disagree": 0, "too_close_to_tell": 1}, "mean_difference": -0.205, "mean_absolute_difference_as_percent_of_the_mean_size": 2.7, "mean_absolute_difference_in_changes_between_members_as_percent_of_their_mean_size": 116.7}, "RPBE against rev-vdW-DF2": {"on_each_member's_sign": {"agree": 2, "disagree": 0}, "on_each_pair's_order": {"agree": 1, "disagree": 0}, "mean_difference": 2.8, "mean_absolute_difference_as_percent_of_the_mean_size": 37.1, "mean_absolute_difference_in_changes_between_members_as_percent_of_their_mean_size": 250.0}}}]}